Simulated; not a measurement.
{"formula": "Mn2VF6", "space_group": "P4_2/mnm", "property": "vacancy", "of": {"defect": "F vacancy", "site": ["F", "4f", 0.3031, 0.3031, 0], "charge": 0}, "method": {"name": "r²SCAN+U (U = 1.7 eV on Mn and 1 eV on V) supercell, relaxed in a fixed cell", "program": "dft", "known_error": ""}, "notes": ["It is in an antiferromagnetic supercell of 90 atoms that repeats every 10.9 Å.", "With a U, the energy of elemental F has a shift that is fitted to measured formation enthalpies.", "In the compound the chemical potential of F is at most its element's, and wherever it is lower, the vacancy costs less by as much.", "Only the neutral defect was calculated, though in a crystal with a gap a charged one may cost less.", "An element's sites are numbered in the order in which the structure lists them.", "The remaining notes are on the crystal's structure and ground state.", "In our tests on five chlorides and bromides, the gap in r²SCAN with a U was up to 1.5 eV too narrow. We have tested no fluoride, whose gap may be several eV too narrow.", "r²SCAN+U can choose the wrong magnetic order, or give one to a crystal that really has none."], "values": {"formation_energy_with_its_atom_put_in_its_element_eV": 6.01, "element_as": "F₂'s fitted energy", "change_of_net_moment_muB": 1.0}, "structure": {"cell": {"a": 4.859, "c": 9.896}, "sites": [["Mn", "4e", 0, 0, 0.3339], ["V", "2a", 0, 0, 0], ["F", "4f", 0.3031, 0.3031, 0], ["F", "8j", 0.3069, 0.3069, 0.3354]], "relaxed_in": "r²SCAN+U (U = 1.7 eV on Mn and 1 eV on V)", "starting_structure": "a calculated one from the Alexandria database"}, "ground_state": {"method": "r²SCAN+U", "program": "dft", "energy_above_hull_meV_per_atom": 2, "magnetic_order": "antiferromagnetic"}, "notes_on_the_results": {"notes": ["Of the sites that DFT relaxed, the cheapest is F1.", "Relaxing moves the nearest atoms: 1 V by 0.22 Å inwards; 2 Mn by 0.13 Å inwards.", "The crystal's gap in r²SCAN+U is 2.01 eV, and the vacancy leaves 1.0 empty states in it, about 1.6 eV above the valence band. Its filled levels lie in the valence band or near it, so any electrons that it frees lie that low, which doesn't rule out a deep donor.", "Taken as a simple anion's, the vacancy frees one electron. A U can hold it on single atoms, so relaxations were started with it on chosen atoms, and with none chosen. In the lowest, no single atom with a U takes up much of it. Every start ended in that state. Other placements may be lower.", "A learned potential (PET-OMat) gave DFT its first guesses, and found no other low minimum by pushing the atoms around this vacancy. Also relaxed: F2, 0.15 eV higher (its largest move is Mn's 0.13 Å)."]}, "run_times": {"this_property": ["The learned potential PET-OMat, relaxations of a supercell with a vacancy (89 atoms, 2 defect positions): 37 s on 16 vCPUs (AMD EPYC).", "r²SCAN+U single point, 3 runs (89 atoms, spin-polarised): from 41 s (8 k-points) to 6.3 min (18 k-points) on 16 vCPUs, summing to 7.8 min.", "r²SCAN+U single point, 2 runs (18 atoms, spin-polarised): 12 s (40 k-points) and 22 s (90 k-points) on 4 vCPUs (AMD EPYC).", "r²SCAN+U relaxation in a fixed cell, 7 runs (8 k-points, spin-polarised): from 58 s (89 atoms, 4 steps) to 3.0 min (90 atoms, 6 steps) on 16 vCPUs, summing to 14 min.", "Together these used 6.1 vCPU-hours.", "Its runs, timed or not, include those on the perfect crystal, but not any shared ones behind its element's energy."]}}